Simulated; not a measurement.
{"formula": "KYb3F10", "space_group": "Fm-3m", "property": "a calculation that gave no result", "of": {"calculation": "harmonic phonons", "settings": {"functional": "r2SCAN", "listed": true}}, "method": {"name": "harmonic phonons, for the crystal as relaxed in r²SCAN", "program": "dft"}, "notes": ["The remaining notes are on the crystal's structure and ground state.", "r²SCAN binds trivalent Yb too weakly, by about 0.6 eV for each Yb atom beyond its usual error, and divalent YbCl₂ by 0.4, in our tests against measurement. It also puts Yb's filled 4f levels too high, which narrows the gap of a compound of divalent Yb or closes it.", "Beside the open 4f shell of trivalent Ce, Eu or Yb, the gap in r²SCAN usually opens at the 4f levels, and was 4 to 8 times too narrow in our tests on five oxides.", "With spin–orbit coupling a gap in r²SCAN is usually too narrow, so it needn't be nearer the real one than the gap without.", "r²SCAN can choose the wrong magnetic order, or give one to a crystal that really has none."], "caution": "The crystal's structure or ground state is in some doubt; see the notes after the results.", "structure": {"cell": {"a": 11.385}, "sites": [["K", "8c", 0.25, 0.25, 0.25], ["Yb", "24e", 0.2597, 0, 0], ["F", "32f", 0.3877, 0.3877, 0.3877], ["F", "48h", 0, 0.1655, 0.1655]], "relaxed_in": "r²SCAN", "starting_structure": "a measured one from the Crystallography Open Database"}, "ground_state": {"method": "r²SCAN", "program": "dft", "energy_above_hull_meV_per_atom": 0, "magnetic_order": "ferromagnetic", "kind_of_order_is_decided_in_this_method": false}, "notes_on_the_results": {"notes": ["It was stopped before it finished.", "The remaining notes are on the crystal's structure and ground state.", "The magnetic order is undecided, since the lowest states are too close to rank with confidence.", "The ground state's band edges weren't searched for again with spin–orbit coupling, so its gap with that may be too wide."]}, "run_times": {"this_calculation": ["r²SCAN single point (28 atoms, 4×4×4 k-mesh, spin-polarised): 60 s on 4 vCPUs (AMD EPYC).", "r²SCAN single point, 8 runs (28 atoms, 4×4×4 k-mesh, spin-polarised): 19 to 31 min each on 16 vCPUs (AMD EPYC), summing to 3.6 h.", "r²SCAN single point, 16 runs (56 atoms, 32 k-points, spin-polarised): 50 min to 4.0 h each on 32 vCPUs, summing to 33 h.", "r²SCAN single point, with its SCF unconverged, 36 runs (56 atoms, 32 k-points, spin-polarised): 27 to 73 min each on 16 vCPUs, summing to 23 h.", "PBEsol+U single point, 3 runs (28 atoms, spin-polarised): from 18 s (3×3×3 k-mesh) to 40 s (5×5×5 k-mesh) on 4 vCPUs (AMD EPYC), summing to 79 s.", "PBEsol+U search for the lowest filling of the orbitals (28 atoms, 2×2×2 k-mesh, spin-polarised, light settings): 5.2 min on 4 vCPUs (AMD EPYC).", "PBEsol+U relaxation (28 atoms, 3×3×3 k-mesh, spin-polarised, 5 steps): 69 s on 4 vCPUs (AMD EPYC).", "PBEsol+U single point with band energies (28 atoms, 5×5×5 k-mesh, bands at 22 k-points, spin-polarised): 21 s on 16 vCPUs (AMD EPYC).", "PBEsol+U single point with band energies (28 atoms, 5×5×5 k-mesh, bands at 2 k-points, spin-polarised): 37 s on 4 vCPUs (AMD EPYC).", "PBEsol+U DFPT permittivity and Born charges with their ground state (28 atoms, 4×4×4 k-mesh, 4×4×4 k-mesh for the field's response in a reduced basis, spin-polarised): 5.3 min on 16 vCPUs (AMD EPYC).", "Together these used 1480 vCPU-hours."]}}